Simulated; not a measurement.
{"formula": "C11H14Cl3NO6", "space_group": "P2_1", "property": "electric field gradients and quadrupole couplings", "method": {"name": "r²SCAN+rVV10", "program": "dft", "known_error": "In our tests on 74 crystals, 83 quadrupole couplings of various elements lay typically 10% from the measured ones, and within 25% four times in five, though small ones can be far off."}, "notes": ["The gradients are for atoms at rest. Vzz is the tensor's principal value of largest size. A coupling is the size of eQVzz/h, for the isotope's tabulated quadrupole moment Q (Stone, IAEA, INDC(NDS)-0833, 2021). A site's number counts its element's sites in the structure's order.", "Our tests had no ²H, and no ¹⁴N in a molecule. Where water or a CH₃, NH₃ or NH₄ group turns, a measured coupling is an average, and can be far smaller.", "The remaining notes are on the crystal's structure and ground state.", "In a crystal of molecules, the gap in r²SCAN+rVV10 was typically 35 to 45% narrower than by G₀W₀ in our tests."], "caution": "Some of these results are doubtful; see the notes after them.", "values": {"sites": {"C1": {"Vzz_1e21_V_per_m2": -2.49, "asymmetry": 0.08}, "C2": {"Vzz_1e21_V_per_m2": -2.66, "asymmetry": 0.18}, "C3": {"Vzz_1e21_V_per_m2": 1.31, "asymmetry": 0.23}, "C4": {"Vzz_1e21_V_per_m2": 4.33, "asymmetry": 0.05}, "C5": {"Vzz_1e21_V_per_m2": 4.46, "asymmetry": 0.22}, "C6": {"Vzz_1e21_V_per_m2": 2.01, "asymmetry": 0.57}, "C7": {"Vzz_1e21_V_per_m2": 4.98, "asymmetry": 0.33}, "C8": {"Vzz_1e21_V_per_m2": 3.77, "asymmetry": 0.25}, "C9": {"Vzz_1e21_V_per_m2": 3.09, "asymmetry": 0.49}, "C10": {"Vzz_1e21_V_per_m2": -3.64, "asymmetry": 0.97}, "C11": {"Vzz_1e21_V_per_m2": -4.23, "asymmetry": 0.72}, "H1": {"Vzz_1e21_V_per_m2": 2.8, "asymmetry": 0.04, "isotope": "2H", "quadrupole_coupling_size_MHz": 0.194, "highest_NQR_line_MHz": 0.147}, "H2": {"Vzz_1e21_V_per_m2": 2.72, "asymmetry": 0.07, "isotope": "2H", "quadrupole_coupling_size_MHz": 0.188, "highest_NQR_line_MHz": 0.144}, "H3": {"Vzz_1e21_V_per_m2": 2.76, "asymmetry": 0.09, "isotope": "2H", "quadrupole_coupling_size_MHz": 0.191, "highest_NQR_line_MHz": 0.147}, "H4": {"Vzz_1e21_V_per_m2": 2.71, "asymmetry": 0.07, "isotope": "2H", "quadrupole_coupling_size_MHz": 0.188, "highest_NQR_line_MHz": 0.144}, "H5": {"Vzz_1e21_V_per_m2": 2.82, "asymmetry": 0.04, "isotope": "2H", "quadrupole_coupling_size_MHz": 0.195, "highest_NQR_line_MHz": 0.148}, "H6": {"Vzz_1e21_V_per_m2": 2.76, "asymmetry": 0.03, "isotope": "2H", "quadrupole_coupling_size_MHz": 0.191, "highest_NQR_line_MHz": 0.144}, "H7": {"Vzz_1e21_V_per_m2": 2.66, "asymmetry": 0.09, "isotope": "2H", "quadrupole_coupling_size_MHz": 0.183, "highest_NQR_line_MHz": 0.142}, "H8": {"Vzz_1e21_V_per_m2": 2.68, "asymmetry": 0.07, "isotope": "2H", "quadrupole_coupling_size_MHz": 0.185, "highest_NQR_line_MHz": 0.142}, "H9": {"Vzz_1e21_V_per_m2": 2.61, "asymmetry": 0.03, "isotope": "2H", "quadrupole_coupling_size_MHz": 0.18, "highest_NQR_line_MHz": 0.137}, "H10": {"Vzz_1e21_V_per_m2": 2.61, "asymmetry": 0.06, "isotope": "2H", "quadrupole_coupling_size_MHz": 0.18, "highest_NQR_line_MHz": 0.138}, "H11": {"Vzz_1e21_V_per_m2": 2.56, "asymmetry": 0.06, "isotope": "2H", "quadrupole_coupling_size_MHz": 0.177, "highest_NQR_line_MHz": 0.135}, "H12": {"Vzz_1e21_V_per_m2": 2.6, "asymmetry": 0.06, "isotope": "2H", "quadrupole_coupling_size_MHz": 0.18, "highest_NQR_line_MHz": 0.138}, "H13": {"Vzz_1e21_V_per_m2": 2.57, "asymmetry": 0.05, "isotope": "2H", "quadrupole_coupling_size_MHz": 0.177, "highest_NQR_line_MHz": 0.135}, "H14": {"Vzz_1e21_V_per_m2": 3.39, "asymmetry": 0.17, "isotope": "2H", "quadrupole_coupling_size_MHz": 0.234, "highest_NQR_line_MHz": 0.185}, "O1": {"Vzz_1e21_V_per_m2": 16.6, "asymmetry": 0.71, "isotope": "17O", "quadrupole_coupling_size_MHz": 10.3, "highest_NQR_line_MHz": 2.85}, "O2": {"Vzz_1e21_V_per_m2": -17.5, "asymmetry": 0.97, "isotope": "17O", "quadrupole_coupling_size_MHz": 10.8, "highest_NQR_line_MHz": 2.88}, "O3": {"Vzz_1e21_V_per_m2": 17.7, "asymmetry": 0.93, "isotope": "17O", "quadrupole_coupling_size_MHz": 11.0, "highest_NQR_line_MHz": 2.93}, "O4": {"Vzz_1e21_V_per_m2": 16.4, "asymmetry": 0.91, "isotope": "17O", "quadrupole_coupling_size_MHz": 10.2, "highest_NQR_line_MHz": 2.73}, "O5": {"Vzz_1e21_V_per_m2": -14.3, "asymmetry": 0.06, "isotope": "17O", "quadrupole_coupling_size_MHz": 8.87, "highest_NQR_line_MHz": 2.66}, "O6": {"Vzz_1e21_V_per_m2": 14.4, "asymmetry": 0.44, "isotope": "17O", "quadrupole_coupling_size_MHz": 8.93, "highest_NQR_line_MHz": 2.59}, "N": {"Vzz_1e21_V_per_m2": -7.2, "asymmetry": 0.37, "isotope": "14N", "quadrupole_coupling_size_MHz": 3.56, "highest_NQR_line_MHz": 3.0}, "Cl1": {"Vzz_1e21_V_per_m2": 40.6, "asymmetry": 0.04, "Vzz_axis": "towards a neighbouring C", "isotope": "35Cl", "quadrupole_coupling_size_MHz": 80.3, "highest_NQR_line_MHz": 40.1}, "Cl2": {"Vzz_1e21_V_per_m2": 40.6, "asymmetry": 0.06, "Vzz_axis": "towards a neighbouring C", "isotope": "35Cl", "quadrupole_coupling_size_MHz": 80.2, "highest_NQR_line_MHz": 40.1}, "Cl3": {"Vzz_1e21_V_per_m2": 39.8, "asymmetry": 0.04, "Vzz_axis": "towards a neighbouring C", "isotope": "35Cl", "quadrupole_coupling_size_MHz": 78.7, "highest_NQR_line_MHz": 39.3}}}, "structure": {"cell": {"a": 8.864, "b": 5.994, "c": 13.52, "beta": 98.94}, "sites": [["C", "2a", 0.0398, 0, 0.2651], ["C", "2a", 0.1401, 0.0712, 0.1896], ["C", "2a", 0.2152, 0.0232, 0.962], ["C", "2a", 0.2508, 0.5575, 0.534], ["C", "2a", 0.2491, 0.3234, 0.1028], ["C", "2a", 0.2788, 0.0845, 0.069], ["C", "2a", 0.4064, 0.4162, 0.149], ["C", "2a", 0.4176, 0.0807, 0.7065], ["C", "2a", 0.4245, 0.4809, 0.2588], ["C", "2a", 0.4523, 0.0606, 0.0911], ["C", "2a", 0.4674, 0.3258, 0.5783], ["H", "2a", 0.091, 0.0402, 0.9496], ["H", "2a", 0.1623, 0.4389, 0.547], ["H", "2a", 0.2135, 0.7264, 0.5476], ["H", "2a", 0.193, 0.4332, 0.0442], ["H", "2a", 0.2447, 0.851, 0.9479], ["H", "2a", 0.2621, 0.132, 0.9097], ["H", "2a", 0.2722, 0.542, 0.4568], ["H", "2a", 0.3291, 0.9596, 0.7168], ["H", "2a", 0.3365, 0.6062, 0.2645], ["H", "2a", 0.4003, 0.2304, 0.75], ["H", "2a", 0.4366, 0.5556, 0.1041], ["H", "2a", 0.4176, 0.8429, 0.3789], ["H", "2a", 0.4709, 0.3202, 0.4981], ["H", "2a", 0.4903, 0.2155, 0.3406], ["O", "2a", 0.1434, 0.292, 0.1736], ["O", "2a", 0.388, 0.518, 0.6019], ["O", "2a", 0.396, 0.1288, 0.6019], ["O", "2a", 0.3956, 0.2972, 0.3178], ["O", "2a", 0.4731, 0.4034, 0.9292], ["O", "2a", 0.484, 0.739, 0.8607], ["N", "2a", 0.2112, 0.9396, 0.1392], ["Cl", "2a", 0.0426, 0.7077, 0.2806], ["Cl", "2a", 0.1027, 0.1306, 0.3819], ["Cl", "2a", 0.1512, 0.5854, 0.7821]], "relaxed_in": "r²SCAN+rVV10", "starting_structure": "a measured one from the Crystallography Open Database"}, "ground_state": {"method": "r²SCAN+rVV10", "program": "dft", "energy_above_hull_meV_per_atom": 318, "magnetic_order": "none"}, "notes_on_the_results": {"notes": ["By Löwdin's projections, Cl1's p orbital along the axis of Vzz holds 1.21 electrons, and the two across it 1.94 each on average; Cl2's p orbital along the axis of Vzz holds 1.21 electrons, and the two across it 1.93 each on average; Cl3's p orbital along the axis of Vzz holds 1.21 electrons, and the two across it 1.94 each on average. These counts move charge from anions to cations, so they compare only between sites with like neighbours, and to about 0.03 electron. In our tests such counts followed large changes of a gradient, but not always those of about 10%.", "Where the asymmetry is near 1, Vzz's sign and axis say little."]}, "run_times": {"this_property": ["r²SCAN+rVV10 single point with electric field gradients (70 atoms, 60 k-points): 46 s on 16 vCPUs (Intel Xeon).", "r²SCAN+rVV10 single point (70 atoms, 60 k-points): 45 s on 16 vCPUs (Intel Xeon).", "Together these used 24 vCPU-minutes."]}}